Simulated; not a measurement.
{"formula": "CsRbCoCl4", "space_group": "P2_1/m", "property": "refractive index and optical absorption", "method": {"name": "r²SCAN+U+rVV10 by independent particles, moved to HSE06's gap, without excitons, local fields, phonons or spin–orbit coupling", "program": "dft", "known_error": "We have no test on magnets, and in our tests on 54 other crystals with direct gaps over 1.2 eV, it missed the refractive index measured below the gap by 3% on average."}, "notes": ["In a magnet one shift for all transitions is crude, and those within an ion's own shell, which colour many such crystals, are missing.", "The onsets share the error of HSE06's gap. In our tests on 44 magnetic insulators of 3d metals, HSE06 missed the measured gap, mostly an edge of absorption, by 0.7 eV on average, and was usually too wide.", "The remaining notes are on the crystal's structure and ground state.", "In our tests on five chlorides and bromides, the gap in r²SCAN with a U was up to 1.5 eV too narrow.", "r²SCAN+U+rVV10 can choose the wrong magnetic order, or give one to a crystal that really has none."], "values": {"refractive_index_at_long_wavelengths": 1.65, "electronic_permittivity": 2.72, "refractive_index_at_589_nm": 1.67, "birefringence_at_long_wavelengths": 0.008, "birefringence_at_589_nm": 0.009, "abbe_number": 43, "onset_of_direct_absorption_at_1_per_μm_eV": 4.71, "onset_above_band_gap_eV": 0.04, "onset_of_direct_absorption_at_10_per_μm_eV": 4.89, "direct_absorption_at_589_nm_per_μm": 0, "efficiency_of_an_ideal_solar_cell_0.5_μm_thick_by_direct_absorption_percent": 0.0}, "structure": {"cell": {"a": 6.55, "b": 7.117, "c": 9.898, "beta": 111.99}, "sites": [["Cs", "2e", 0.1432, 0.25, 0.3984], ["Rb", "2e", 0.3042, 0.25, 0.9752], ["Co", "2e", 0.6673, 0.25, 0.7775], ["Cl", "2e", 0.8416, 0.25, 0.027], ["Cl", "2e", 0.9033, 0.25, 0.6602], ["Cl", "4f", 0.4492, -0.0072, 0.7204]], "relaxed_in": "r²SCAN+U+rVV10 (U = 2.3 eV on Co)", "starting_structure": "a calculated one from the Alexandria database"}, "ground_state": {"method": "r²SCAN+U+rVV10", "program": "dft", "energy_above_hull_meV_per_atom": 8, "magnetic_order": "antiferromagnetic"}, "notes_on_the_results": {"notes": ["Every transition is moved up by 1.04 eV, which makes the least direct gap 4.70 eV, as in HSE06. The band gap in HSE06 is 4.68 eV, and without phonons nothing is absorbed between the two.", "The transition across r²SCAN+U+rVV10's least direct gap is weak: its Kane energy 2|p|²/m is 0.01 eV, as a mean over polarisations. The first transition at that point whose mean Kane energy is 1 eV or more lies 2.62 eV higher.", "Some polarisation reaches 1 per μm at 4.70 eV, and at 4.79 eV all of them do, a spread of 0.09 eV. The first polarisation lies at 50° from a and the last at 24° from c, 88° apart.", "Up to 12 eV, the mean ε₂, smoothed by 0.1 eV, has peaks of 0.53 at 4.9 eV, 0.82 at 5.9 eV, 0.92 at 7.1 eV and 2.2 at 8.1 eV."]}, "run_times": {"this_property": ["HSE06 single point with band energies (28 atoms, 9 k-points, bands at 10 k-points, spin-polarised): 1.7 min on 32 vCPUs (Intel Xeon).", "r²SCAN+U+rVV10 single point with independent-particle optics (28 atoms, 48 k-points, 24-point k-mesh for the optics, 295 bands, k·p interpolation between the k-points, spin-polarised): 2.3 min on 16 vCPUs (AMD EPYC).", "r²SCAN+U+rVV10 single point with independent-particle optics (28 atoms, 48 k-points, 1 k-point for the optics, 91 empty bands, spin-polarised): 91 s on 16 vCPUs (AMD EPYC).", "Together these used 1.9 vCPU-hours."]}}